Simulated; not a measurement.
{"formula": "Sr2IrCuIn4", "space_group": "Amm2", "property": "plasma frequency and Fermi velocity", "method": {"name": "r²SCAN", "program": "The DFT code and BoltzTraP2 26.3.1", "known_error": "In our tests on 28 metals, its plasma frequencies missed the measured ones by 13% in the median and were mostly too high, most of all in the magnets Fe and FeSn, at 1.7 and 2.6 times the measured."}, "notes": ["BoltzTraP2 interpolated the bands from 3438 irreducible k-points. The sums over the Fermi surface are at 300 K, without spin–orbit coupling. The plasma frequency is Drude's, unscreened. All electrons are taken to have one mean free path λ, which isn't calculated. Correlations that make electrons heavier are left out."], "structure": {"cell": {"a": 7.803, "b": 4.443, "c": 11.204}, "sites": [["Sr", "2a", 0, 0, 0], ["Sr", "2b", 0.5, 0, 0.1142], ["Ir", "2a", 0, 0, 0.2769], ["Cu", "2b", 0.5, 0, 0.8349], ["In", "4c", 0.1969, 0, 0.7162], ["In", "4c", 0.3064, 0, 0.4017]], "relaxed_in": "r²SCAN", "starting_structure": "a calculated one from the Open Quantum Materials Database"}, "values": {"plasma_frequency_eV": 3.72, "rms_fermi_velocity_1e5_m_per_s": 5.31, "resistivity_times_mean_free_path_1e-16_ohm_m2": 20.4, "lowest_plasma_frequency_eV": 3.15, "highest_plasma_frequency_eV": 4.2, "resistivity_times_mean_free_path_along_best_axis_1e-16_ohm_m2": 16.6, "resistivity_times_mean_free_path_along_worst_axis_1e-16_ohm_m2": 24.9}, "ground_state": {"method": "r²SCAN", "program": "dft", "energy_above_hull_meV_per_atom": 38, "magnetic_order": "none"}, "notes_on_the_results": {"notes": ["The plasma frequency is 4.20 eV along b, 3.73 along a and 3.15 along c, with a root mean square of 3.72. On their own k-mesh, these sums have 0.45 states per eV and atom at the Fermi level.", "The resistivity times λ is 16.6 × 10⁻¹⁶ Ω m² along b, 21.2 along a and 24.9 along c, with a harmonic mean of 20.4."]}, "run_times": {"this_property": ["r²SCAN single point with band energies (8 atoms, 240 k-points, bands at 88 k-points): 37 s on 4 vCPUs (AMD EPYC).", "r²SCAN single point with band energies, 9 runs (8 atoms, 240 k-points): from 18 s (bands at 201 k-points) to 58 s (bands at 1,719 k-points) on 16 vCPUs (AMD EPYC), summing to 5.3 min.", "BoltzTraP2, band interpolation and Boltzmann transport, 4 runs (8 atoms, 5 bands): from 4 s (88 irreducible k-points) to 14 s (1,326 irreducible k-points) on 4 vCPUs (AMD EPYC), summing to 30 s.", "BoltzTraP2, band interpolation and Boltzmann transport (8 atoms, 5 bands, 3,438 irreducible k-points): 36 s on 32 vCPUs (Intel Xeon).", "Together these used 1.8 vCPU-hours."]}}